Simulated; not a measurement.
{"material": "Mg3Ni2Ga", "space_group": "Fd-3m (227)", "method": "Plane-wave PAW DFT in our DFT code, on a perfect, fully ordered crystal, which may really be disordered, or stable only at another pressure or temperature. The main method, r²SCAN, relaxed it at 0 K within its space group, and searched its primitive cell for a lower electronic or magnetic state. Its Fermi surface is in r²SCAN, PBEsol, LAK (the meta-GGA of Lebeda, Aschebrock and Kümmel), HSE06 and r²SCAN with spin–orbit coupling, all from that structure and any moments, with no further search. Spin–orbit coupling is left out unless it's named. The interpolated bands were cut into sheets at a row of energies, for a thermal mean at 295 K, and Chambers's formula was summed over the electrons' semiclassical orbits on them, without magnetic breakdown. Except in any section on phonons, the scattering isn't calculated. Every state is assumed to have either the same mean free path λ or the same relaxation time, whose size then cancels from the weak-field Hall coefficient. In r²SCAN, PBEsol, LAK, HSE06 and r²SCAN with spin–orbit coupling the sheets are the program's coarser ones, since the run with the usual ones failed. The Hall tensors for assumed scattering in r²SCAN, PBEsol, LAK, HSE06 and r²SCAN with spin–orbit coupling, at 295 K, and any bands' parts of them, come instead from further runs, in which our own code summed the weak-field limit of Chambers's formula over the sheets' triangles, with no orbits. Those sheets were cut at the usual accuracy.", "definitions": "The Hall tensor R is that of E = (R B) × J, and is negative for electrons. Its mean is a third of its trace. The Hall density is 1/|eR|, from that mean, and counts the carriers only for a single round pocket. ρλ is the resistivity times an equal path, and its mean is that of the mean conductivity. The Hall mobility is the size of the mean R over the mean resistivity, so in an anisotropic metal it mixes directions. It's left out where the anisotropy is extreme, or puts it above the mobility for every choice of axes. The ballistic conductance is per area of the named plane. x lies along a, y in the plane of a and b, and z at right angles to both.", "tests": "Our tests, as shares of a Hall tensor's largest component (or of 0.5e-10 m³/C, if that is more), for assumed scattering: in the main method, finer meshes and sheets moved about 4,000 metals' tensors at 0 K by a median 0.3%, about one in 100 by over 10%, and the worst by 56%. Our own sum over the triangles stands in for the orbits where the usual sheets failed, where ρλ differs over tenfold between directions, or where the tensors at 0 and 295 K lie very far apart. In PBEsol, VASP with BoltzTraP2 repeated 131 cells of up to 8 atoms within a median 2.5% for equal paths and 5% for equal times, though a tenth were over about 20% off, and the worst 73%. The finer settings moved the mean transverse magnetoresistance at 100 T nm by a median 0.3% of itself and up to 20%, where it's over 0.001%. HSE06's k-mesh is twice as coarse as the others', and neither it nor the phonons' meshes were tested.", "lab_check": "Our Hall coefficients missed their lab check, which was fixed beforehand for equal paths. In 15 nonmagnetic compounds at room temperature, two of them silicides and none an aluminide, the main method's differed from the measured ones by a median 59%, with one sign wrong, and 5 of 14 elements' signs were wrong too. For equal times the compounds' differed by 57%, with no sign wrong. With the phonons' own scattering they differed by 39%, with no sign wrong, in the 14 that gave a value. Most of the measurements are of films or were read off figures, and three doubtful ones were left out. Other studies of three of our worst misses, which we looked for only afterwards, differ from those used by up to tenfold and lie nearer to ours, so these figures may overstate our errors up to twofold.", "doubts": ["Some of these results are doubtful; see the notes after them."], "with_the_phonons'_scattering": "Its phonons weren't calculated, so its stability is unchecked too.", "Hall_coefficient_at_295_K_for_assumed_scattering_1e-10_m3_C": {"r²SCAN": {"equal_mean_free_paths": -0.878, "equal_relaxation_times": -0.144}, "PBEsol": {"equal_mean_free_paths": -1.11, "equal_relaxation_times": -0.241}, "LAK": {"equal_mean_free_paths": -0.358, "equal_relaxation_times": 0.022}, "HSE06": {"equal_mean_free_paths": -1.4, "equal_relaxation_times": -0.692}, "r²SCAN with spin–orbit coupling": {"equal_mean_free_paths": -1.04, "equal_relaxation_times": -0.132}}, "its_mean_for_equal_paths": {"sign": "All 5 methods with a value have it negative, though they share that assumption.", "range_across_methods_1e-10_m3_C": 1.04, "as_percent_of_their_mean_size": 110.0}, "from_that_mean": {"r²SCAN": {"sign": "as of electrons", "Hall_density_1e22_per_cm3": 7.11, "Hall_density_per_atom": 1.1, "Hall_mobility_for_each_nm_of_path_cm2_V_s": 0.586}, "PBEsol": {"sign": "as of electrons", "Hall_density_1e22_per_cm3": 5.64, "Hall_density_per_atom": 0.873, "Hall_mobility_for_each_nm_of_path_cm2_V_s": 0.728}, "LAK": {"sign": "as of electrons", "Hall_density_1e22_per_cm3": 17.4, "Hall_density_per_atom": 2.7, "Hall_mobility_for_each_nm_of_path_cm2_V_s": 0.243}, "HSE06": {"sign": "as of electrons", "Hall_density_1e22_per_cm3": 4.46, "Hall_density_per_atom": 0.691, "Hall_mobility_for_each_nm_of_path_cm2_V_s": 0.967}, "r²SCAN with spin–orbit coupling": {"sign": "as of electrons", "Hall_density_1e22_per_cm3": 6.02, "Hall_density_per_atom": 0.932, "Hall_mobility_for_each_nm_of_path_cm2_V_s": 0.686}}, "by_band_in_r²SCAN_for_equal_paths": {"about": "The bands near the Fermi level, upwards in energy, but for those with next to no part. Two that a screw axis sticks together on a face of the zone count as one.", "bands": [{"percent_of_the_conductivity": 4.8, "part_of_the_mean_Hall_coefficient_1e-10_m3_C": 0.568}, {"percent_of_the_conductivity": 9.1, "part_of_the_mean_Hall_coefficient_1e-10_m3_C": 0.913}, {"percent_of_the_conductivity": 27.8, "part_of_the_mean_Hall_coefficient_1e-10_m3_C": 1.49}, {"percent_of_the_conductivity": 26.5, "part_of_the_mean_Hall_coefficient_1e-10_m3_C": -0.307}, {"percent_of_the_conductivity": 20.8, "part_of_the_mean_Hall_coefficient_1e-10_m3_C": -1.32}, {"percent_of_the_conductivity": 6.3, "part_of_the_mean_Hall_coefficient_1e-10_m3_C": -1.22}, {"percent_of_the_conductivity": 4.7, "part_of_the_mean_Hall_coefficient_1e-10_m3_C": -1.0}]}, "magnetoresistance": {"about": "The rise of the resistivity in a field, in % and to no finer than 0.001, for equal paths. It depends only on the field times the path. A mean is over fields and currents along x, y and z. These values have no lab check.", "transverse_mean": {"r²SCAN": {"100 T nm": 6.9, "1000 T nm": 98.0}, "PBEsol": {"100 T nm": 7.0, "1000 T nm": 99.0}, "LAK": {"100 T nm": 6.5, "1000 T nm": 92.0}, "HSE06": {"100 T nm": 8.0, "1000 T nm": 110.0}, "r²SCAN with spin–orbit coupling": {"100 T nm": 6.6, "1000 T nm": 96.0}}, "longitudinal_mean": {"r²SCAN": {"100 T nm": 4.3, "1000 T nm": 41.0}, "PBEsol": {"100 T nm": 4.1, "1000 T nm": 40.0}, "LAK": {"100 T nm": 4.0, "1000 T nm": 38.0}, "HSE06": {"100 T nm": 5.1, "1000 T nm": 48.0}, "r²SCAN with spin–orbit coupling": {"100 T nm": 4.0, "1000 T nm": 40.0}}}, "Fermi_surface": {"r²SCAN": {"rho_lambda_1e-16_ohm_m2": 15.0, "mean_speed_1e5_m_s": 5.54, "ballistic_conductance_1e15_S_m2": {"(001)": 0.485, "(110)": 0.508, "(111)": 0.483}}, "PBEsol": {"rho_lambda_1e-16_ohm_m2": 15.2, "mean_speed_1e5_m_s": 5.29, "ballistic_conductance_1e15_S_m2": {"(001)": 0.478, "(110)": 0.5, "(111)": 0.475}}, "LAK": {"rho_lambda_1e-16_ohm_m2": 14.8, "mean_speed_1e5_m_s": 5.56, "ballistic_conductance_1e15_S_m2": {"(001)": 0.492, "(110)": 0.515, "(111)": 0.491}}, "HSE06": {"rho_lambda_1e-16_ohm_m2": 14.5, "mean_speed_1e5_m_s": 7.7, "ballistic_conductance_1e15_S_m2": {"(001)": 0.507, "(110)": 0.526, "(111)": 0.494}}, "r²SCAN with spin–orbit coupling": {"rho_lambda_1e-16_ohm_m2": 15.1, "mean_speed_1e5_m_s": 5.48, "ballistic_conductance_1e15_S_m2": {"(001)": 0.48, "(110)": 0.503, "(111)": 0.479}}}, "at_0_K": {"Hall_coefficient_1e-10_m3_C": {"r²SCAN": {"equal_mean_free_paths": -1.13, "equal_relaxation_times": -0.351}}, "largest_change_of_a_component_with_finer_meshes_and_sheets_in_r²SCAN": {"equal_mean_free_paths": {"1e-10_m3_C": 0.006, "percent_of_the_largest_component": 0.6}, "equal_relaxation_times": {"1e-10_m3_C": 0.003, "percent_of_the_largest_component": 0.8}}}, "copper_calculated_likewise": {"Hall_coefficient_at_295_K_1e-10_m3_C": {"with_the_phonons'_scattering": {"r²SCAN": -0.399, "PBEsol": -0.389, "RPBE": -0.477}, "equal_mean_free_paths": {"r²SCAN": -0.357, "PBEsol": -0.358, "LAK": -0.35, "HSE06": -0.375}, "equal_relaxation_times": {"r²SCAN": -0.452, "PBEsol": -0.453, "LAK": -0.444, "HSE06": -0.472}}, "transverse_magnetoresistance_at_100_T_nm_percent": {"r²SCAN": 0.027, "PBEsol": 0.027, "LAK": 0.027, "HSE06": 0.028}}, "structure_in_r²SCAN": {"conventional_cell": {"lengths_A": [11.4133, 11.4133, 11.4133], "angles_deg": [90.0, 90.0, 90.0]}, "primitive_vectors_A": [[0.0, 5.7066, 5.7066], [5.7066, 0.0, 5.7066], [5.7066, 5.7066, 0.0]], "fractional_sites": [["Mg", 0.4459, 0.0541, 0.0541], ["Mg", 0.0541, 0.4459, 0.4459], ["Mg", 0.0541, 0.4459, 0.0541], ["Mg", 0.4459, 0.0541, 0.4459], ["Mg", 0.0541, 0.0541, 0.4459], ["Mg", 0.4459, 0.4459, 0.0541], ["Mg", 0.8041, 0.1959, 0.8041], ["Mg", 0.1959, 0.8041, 0.1959], ["Mg", 0.1959, 0.8041, 0.8041], ["Mg", 0.8041, 0.1959, 0.1959], ["Mg", 0.1959, 0.1959, 0.8041], ["Mg", 0.8041, 0.8041, 0.1959], ["Ni", 0.8307, 0.8307, 0.8307], ["Ni", 0.8307, 0.8307, 0.5078], ["Ni", 0.8307, 0.5078, 0.8307], ["Ni", 0.5078, 0.8307, 0.8307], ["Ni", 0.4193, 0.4193, 0.7422], ["Ni", 0.4193, 0.4193, 0.4193], ["Ni", 0.4193, 0.7422, 0.4193], ["Ni", 0.7422, 0.4193, 0.4193], ["Ga", 0.625, 0.625, 0.625], ["Ga", 0.625, 0.625, 0.125], ["Ga", 0.625, 0.125, 0.625], ["Ga", 0.125, 0.625, 0.625]]}, "notes_on_the_results": {"doubts": ["In HSE06 the program warned of a possible lower state, with a gap or unpaired spins, though true metals can get that warning too. None was searched for.", "In r²SCAN its bands' parts of the mean Hall coefficient for equal paths nearly cancel, so unequal scattering could change even its sign.", "In r²SCAN and PBEsol the Hall tensor's terms change sharply with energy, which our row of energies may not resolve, so at 295 K it may be 10% off or more."]}, "run_times": ["r²SCAN relaxation of the crystal, with a search for lower electronic states, in our DFT code (24 atoms): 418 s on 32 vCPUs (Intel Xeon).", "r²SCAN Fermi sheets at 295 K, with their orbits in a magnetic field, in our DFT code, in which at least one calculation stopped for want of memory: 110 s on 16 vCPUs (Intel Xeon).", "r²SCAN Fermi sheets at 295 K, with their orbits in a magnetic field, in our DFT code (24 atoms): 231 s on 16 vCPUs (Intel Xeon).", "r²SCAN Fermi sheets at 0 K, with their orbits in a magnetic field, in our DFT code, 2 runs (24 atoms): 53 to 89 s each on 16 vCPUs (AMD EPYC).", "PBEsol Fermi sheets at 295 K, with their orbits in a magnetic field, in our DFT code, in which at least one calculation stopped for want of memory: 96 s on 16 vCPUs (AMD EPYC 9755).", "PBEsol Fermi sheets at 295 K, with their orbits in a magnetic field, in our DFT code (24 atoms): 82 s on 16 vCPUs (AMD EPYC).", "LAK Fermi sheets at 295 K, with their orbits in a magnetic field, in our DFT code, in which at least one calculation stopped for want of memory: 69 s on 16 vCPUs (AMD EPYC).", "LAK Fermi sheets at 295 K, with their orbits in a magnetic field, in our DFT code (24 atoms): 75 s on 16 vCPUs (AMD EPYC 9R45).", "HSE06 Fermi sheets at 295 K, with their orbits in a magnetic field, in our DFT code, in which at least one calculation stopped for want of memory: 233 s on 16 vCPUs (Intel Xeon).", "HSE06 Fermi sheets at 295 K, with their orbits in a magnetic field, in our DFT code (24 atoms): 199 s on 16 vCPUs (AMD EPYC).", "r²SCAN with spin–orbit coupling Fermi sheets at 295 K, with their orbits in a magnetic field, in our DFT code, in which at least one calculation stopped for want of memory: 307 s on 16 vCPUs (Intel Xeon).", "r²SCAN with spin–orbit coupling Fermi sheets at 295 K, with their orbits in a magnetic field, in our DFT code (24 atoms): 248 s on 16 vCPUs (Intel Xeon).", "r²SCAN Fermi sheets at 295 K, for the sum over their triangles, in our DFT code, in which at least one calculation stopped for want of memory: 106 s on 16 vCPUs (Intel Xeon).", "r²SCAN Fermi sheets at 295 K, for the sum over their triangles, in our DFT code (24 atoms): 524 s on 32 vCPUs (AMD EPYC).", "PBEsol Fermi sheets at 295 K, for the sum over their triangles, in our DFT code, in which at least one calculation stopped for want of memory, 2 runs: 34 to 80 s each on 16 vCPUs (AMD EPYC, Intel Xeon).", "PBEsol Fermi sheets at 295 K, for the sum over their triangles, in our DFT code, 2 runs (24 atoms): 63 to 534 s each on 32 vCPUs (Intel Xeon).", "LAK Fermi sheets at 295 K, for the sum over their triangles, in our DFT code, in which at least one calculation stopped for want of memory, 2 runs: 39 to 276 s each on 16 vCPUs (AMD EPYC, Intel Xeon).", "LAK Fermi sheets at 295 K, for the sum over their triangles, in our DFT code, 2 runs (24 atoms): 69 to 599 s each on 32 vCPUs (AMD EPYC, Intel Xeon).", "HSE06 Fermi sheets at 295 K, for the sum over their triangles, in our DFT code, in which at least one calculation stopped for want of memory, 2 runs: 134 to 307 s each on 16 vCPUs (AMD EPYC, Intel Xeon).", "HSE06 Fermi sheets at 295 K, for the sum over their triangles, in our DFT code, 2 runs (24 atoms): 134 to 1,295 s each on 32 vCPUs (AMD EPYC).", "r²SCAN with spin–orbit coupling Fermi sheets at 295 K, for the sum over their triangles, in our DFT code, in which at least one calculation stopped for want of memory, 2 runs: 130 to 366 s each on 16 vCPUs (AMD EPYC, Intel Xeon).", "r²SCAN with spin–orbit coupling Fermi sheets at 295 K, for the sum over their triangles, in our DFT code, in which at least one calculation stopped for want of memory, 2 runs: 78 to 88 s each on 32 vCPUs (AMD EPYC).", "r²SCAN with spin–orbit coupling Fermi sheets at 295 K, for the sum over their triangles, in our DFT code, 2 runs (24 atoms): 82 to 1,135 s each on 32 vCPUs (AMD EPYC)."]}